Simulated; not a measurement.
{"formula": "La2CoInSn", "space_group": "P4/mmm", "property": "Mössbauer parameters", "of": {"nucleus": "119Sn"}, "method": {"name": "r²SCAN", "program": "dft", "known_error": "In our tests its isomer shifts missed 27 measured ones by 0.12 mm/s on average, and its splittings were typically a quarter off, and too large for tin(II)."}, "notes": ["The parameters are for atoms at rest. Velocities are for the γ ray of 23.87 keV. The splitting has the sign of eQVzz, for the excited level's tabulated quadrupole moment Q of −132 mb (Stone, IAEA, INDC(NDS)-0833, 2021).", "The isomer shift is against CaSnO₃ or SnO₂, from the density at the nucleus by a straight line that is fitted to the measured shifts of 27 sites. How well it ranks similar crystals hasn't been tested.", "Spin–orbit coupling is left out, which can move the gradients at and beside In and Sn. In our tests it moved some heavy elements' by next to nothing, and Bi's in Bi₂Se₃ by over half.", "The remaining notes are on the crystal's structure and ground state.", "r²SCAN puts the magnetic metals Cr, Fe and Co too low in energy beside many of their compounds, so one that has been made can seem unstable, most of all where that element is among its competing phases."], "structure": {"cell": {"a": 5.213, "c": 4.967}, "sites": [["La", "2e", 0, 0.5, 0.5], ["Co", "1b", 0, 0, 0.5], ["In", "1a", 0, 0, 0], ["Sn", "1c", 0.5, 0.5, 0]], "relaxed_in": "r²SCAN", "starting_structure": "a calculated one from the Alexandria database"}, "values": {"sites": {"Sn": {"isomer_shift_mm_per_s": 2.06, "quadrupole_splitting_mm_per_s": 0.84, "Vzz_1e21_V_per_m2": -10.2, "asymmetry": 0, "Vzz_axis": "along c"}}}, "ground_state": {"method": "r²SCAN", "program": "dft", "energy_above_hull_meV_per_atom": 160, "magnetic_order": "none"}, "notes_on_the_results": {"notes": ["By Löwdin's projections, Sn's valence shell holds 1.48 s and 2.96 p electrons, of which the p orbital along the axis of Vzz holds 1.08 electrons, and the two across it 0.94 each on average. These counts move charge from anions to cations, so they compare only between sites with like neighbours, and to about 0.03 electron. In our tests an imbalance of under 0.2 electron followed the gradient poorly. In a few test crystals an s electron was worth about +3.6 mm/s of shift, and a p electron −0.4."]}, "run_times": {"this_property": ["r²SCAN single point with electric field gradients, 2 runs (5 atoms): 20 s (1,296 k-points) and 40 s (2,816 k-points) on 4 vCPUs (AMD EPYC).", "r²SCAN single point (5 atoms, 640 k-points): 19 s on 4 vCPUs (AMD EPYC).", "Together these used 5.3 vCPU-minutes."]}}